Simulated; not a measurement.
{"formula": "BiCdO3", "space_group": "R3", "property": "lattice thermal conductivity", "of": {"temperature_K": 300}, "method": {"name": "the phonons' Boltzmann equation with three-phonon, four-phonon and isotope scattering, and wave-like tunnelling between branches, on forces from r²SCAN", "program": "The DFT code, phono3py 4.13 and FourPhonon 1.3, with our own scripts for the force constants", "known_error": "In our test of r²SCAN near 300 K on 7 crystals with such strongly damped phonons, it was typically a factor of 1.4 from the measured value, and mostly too low."}, "notes": ["The crystal is taken as perfectly ordered, and any mixing of its elements on one kind of site, as in a solid solution, would usually lower the conductivity, and greatly if their masses differ widely.", "The conductivity is a mean over directions, for the perfect lattice as it is at 0 K, whether or not that survives to this temperature.", "The force constants were fitted to the forces in 142 randomly displaced supercells, with Born charges found by perturbation theory with r²SCAN.", "The strongest bonds set the cubic forces' share, which says little of a loosely held atom.", "The carriers' medians are weighted by the heat that each mode carries, and that of the free path needn't be the product of the other two. These medians follow whichever modes still carry the heat, so more scattering can raise them.", "Branches are counted from the lowest at each wavevector.", "The phonons' mesh has 1,089 wavevectors, and a listed mode's share of the heat is that of all its equivalent wavevectors together. The modes nearest Γ also stand for the longer waves that the mesh misses, so their shares, and those of the lowest frequencies, depend on the mesh.", "Tunnelling between branches is in the conductivity, and is left out of the shares of the heat and of the medians.", "An element's sites are numbered in the order in which the structure lists them.", "Wavevectors q are in the reciprocal axes of the conventional cell.", "The vibrations are calculated without spin–orbit coupling, which can shift them with such heavy atoms.", "The remaining notes are on the crystal's structure and ground state.", "The gap of an oxide of Zn, Cd, In or tetravalent Sn in r²SCAN is often half the real one."], "caution": "Some of these results are doubtful; see the notes after them.", "values": {"conductivity_W_per_m_K": 2.9, "conductivity_by_axis_W_per_m_K": {"a": 3.2, "b": 3.2, "c": 2.4}, "isotopically_pure_conductivity_W_per_m_K": 2.9, "conductivity_in_100_nm_grains_W_per_m_K": 2.0, "conductivity_by_axis_within_one_100_nm_grain_W_per_m_K": {"a": 2.2, "b": 2.2, "c": 1.6}, "frequency_below_which_heat_is_carried_in_100_nm_grains_cm-1": {"50%": 47, "90%": 144}, "percent_of_heat_by_the_lowest_three_branches_in_100_nm_grains": 75, "lattice_thermal_diffusivity_mm2_per_s": 1.2, "isochoric_heat_capacity_MJ_per_m3_K": 2.45, "heat_carriers": {"median_free_path_nm": 44, "median_speed_km_per_s": 2.0, "median_lifetime_ps": 17, "percent_of_heat_capacity_that_carries_half_the_heat": 0.43}, "frequency_below_which_heat_is_carried_cm-1": {"50%": 37, "90%": 113}, "percent_of_heat_by_frequency_cm-1": {"0 to 20": 12, "20 to 40": 44, "40 to 60": 23, "60 to 80": 5, "80 to 100": 3, "100 to 120": 4, "120 to 140": 2, "140 to 160": 1, "160 to 180": 1, "over 180": 5}, "percent_of_heat_by_branch": {"1": 20, "2": 34, "3": 30, "4": 1, "5": 2, "6": 2, "7 to 30": 12}, "modes_that_carry_the_most_heat": [{"branch": 3, "at": "q = (1/11, 0, 0)", "equivalent_wavevectors": 6, "frequency_cm-1": 30, "speed_km_per_s": 4.8, "lifetime_ps": 39, "percent_of_heat": 8.8}, {"branch": 2, "at": "q = (1/11, 0, 0)", "equivalent_wavevectors": 6, "frequency_cm-1": 13, "speed_km_per_s": 2.2, "lifetime_ps": 140, "percent_of_heat": 6.6}, {"branch": 2, "at": "q = (1/11, 0, 1/3)", "equivalent_wavevectors": 6, "frequency_cm-1": 21, "speed_km_per_s": 2.1, "lifetime_ps": 84, "percent_of_heat": 4.0}, {"branch": 3, "at": "q = (0, 0, 1/3)", "equivalent_wavevectors": 2, "frequency_cm-1": 29, "speed_km_per_s": 3.6, "lifetime_ps": 56, "percent_of_heat": 3.6}, {"branch": 3, "at": "q = (1/11, 0, 1/3)", "equivalent_wavevectors": 6, "frequency_cm-1": 40, "speed_km_per_s": 4.0, "lifetime_ps": 18, "percent_of_heat": 3.2}, {"branch": 2, "at": "q = (0, 1/11, 1/3)", "equivalent_wavevectors": 6, "frequency_cm-1": 21, "speed_km_per_s": 2.1, "lifetime_ps": 59, "percent_of_heat": 2.8}, {"branch": 1, "at": "q = (1/11, 0, 0)", "equivalent_wavevectors": 6, "frequency_cm-1": 12, "speed_km_per_s": 2.0, "lifetime_ps": 69, "percent_of_heat": 2.7}, {"branch": 1, "at": "q = (0, 1/11, 1/3)", "equivalent_wavevectors": 6, "frequency_cm-1": 20, "speed_km_per_s": 2.1, "lifetime_ps": 57, "percent_of_heat": 2.6}], "heat_capacity_weighted_anharmonic_linewidth_percent_of_frequency": 4.6, "cubic_forces_at_classical_thermal_displacements_percent_of_harmonic": 18, "four_phonon_percent_of_heat_carrying_phonons_scattering": 7, "tunnelling_percent_of_conductivity": 13}, "structure": {"cell": {"a": 5.816, "c": 14.757}, "sites": [["Bi", "3a", 0, 0, 0], ["Bi", "3a", 0, 0, 0.287], ["Cd", "3a", 0, 0, 0.5045], ["Cd", "3a", 0, 0, 0.7756], ["O", "9b", 0.013, 0.3828, 0.5547], ["O", "9b", 0.023, 0.7338, 0.3811]], "relaxed_in": "r²SCAN", "starting_structure": "a calculated one from the Materials Project"}, "ground_state": {"method": "r²SCAN", "program": "dft", "energy_above_hull_meV_per_atom": 22, "magnetic_order": "none"}, "notes_on_the_results": {"notes": ["The conductivity would be 7% higher without four-phonon scattering, and unchanged in the relaxation-time approximation.", "Our own correction for the longest sound waves, which phono3py's mesh samples poorly, gives 14% of the conductivity.", "The grains' walls are taken to scatter every phonon. The conductivity in grains includes 0.39 W/(m K) of tunnelling, which was calculated again with the walls' scattering added to the modes' widths. The values by axis within one grain include tunnelling.", "Tunnelling isn't calculated again for the mean values without four-phonon scattering and with one isotope of each element, but is held at 0.39 W/(m K).", "By the fitted force constants, the lowest optical mode at Γ is 91 cm⁻¹, moving the atoms mostly along c, with 71% of its kinetic energy on Bi (48% on Bi1 and 24% on Bi2) and 26% on Cd (19% on Cd1); and the lowest mode of the waves that double the cell, at q = (0, 0, 3/2), is 51 cm⁻¹, moving the atoms mostly perpendicular to c, with 81% of its kinetic energy on Bi (52% on Bi1 and 30% on Bi2). A mode can be low because its atoms are heavy, so these shares needn't show which atom is held most loosely.", "At 300 K its phonons are strongly damped. Heat then also shifts their frequencies, which is left out, and can change the value by a third or more.", "A separate calculation of its harmonic spectrum, by frozen waves, found no imaginary mode at its own wavevectors.", "The remaining notes are on the crystal's structure and ground state.", "Another structure of this formula, one from our own calculations in space group R3 too but with its atoms arranged differently, lies 17 meV per atom below the crystal."]}, "run_times": {"this_property": ["Drawing of randomly displaced supercells: 3 s on 4 vCPUs (AMD EPYC).", "r²SCAN single point, 68 runs: from 7 s (50 atoms, 2×2×2 k-mesh) to 27 s (50 atoms, 12 k-points) on 16 vCPUs, summing to 18 min.", "r²SCAN single point, 78 runs: from 22 s (30 atoms, 12 k-points) to 53 s (40 atoms, 12 k-points) on 4 vCPUs (Intel Xeon), summing to 43 min.", "r²SCAN DFPT permittivity and Born charges with their ground state (10 atoms, 5×5×5 k-mesh, further k-points of its own for the field's response): 28 s on 16 vCPUs (Intel Xeon).", "phono3py and FourPhonon, phonon Boltzmann transport with three-phonon scattering and randomly sampled four-phonon processes, after a fit of force constants to given forces (10 atoms, 1,089 three-phonon q-points): 4.9 min on 16 vCPUs (AMD EPYC).", "Together these used 9.2 vCPU-hours."]}}